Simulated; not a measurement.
{"formula": "Mn5Sn7", "space_group": "I4mm", "property": "surface energy and work function", "of": {"face": "(1 0 0)", "terminations": ["Mn3Sn3, with 2 Sn at 1.89 Å beneath it as cut", "2 Sn, with Mn at 0.10 Å beneath it as cut"]}, "method": {"name": "r²SCAN on a slab", "program": "dft", "known_error": "In our r²SCAN tests on four faces of Fe and Ni, work functions were 0.25 to 1.0 eV too low, and Fe's mean surface energy matched measurement; other magnets' are untested."}, "notes": ["The slab was started in the crystal's magnetic order, and no other was tried at the face.", "The surface stress is rough: in our test on one face of a metal, it went from 0.8 to 1.9 N/m with the mesh and the thickness.", "The moments are sizes, for each element's outermost atoms, however deep those lie. Each is within a sphere whose radius is about 0.4 of its atom's shortest bond, so a change in that bond at the face changes the value by that alone.", "The cut breaks 15.5 Mn–Sn (2.68 to 2.94 Å), 6.9 Sn–Sn (3.17 Å) and 5.2 Mn–Mn (2.81 Å) bonds per nm², for the two new faces together.", "The slab's two sides differ, so its energy and stress are their means, and any pair of numbers is in the order of the terminations.", "The slab is bare and stoichiometric. A learned potential (PET-OMat) chose its cut and starting positions, from which r²SCAN relaxed it, with its middle held. A reconstruction may have been missed, and no other thickness was tried.", "The values leave out spin–orbit coupling.", "The remaining notes are on the crystal's structure and ground state.", "r²SCAN puts grey tin, the reference for Sn, about 0.1 eV per atom too far below white tin, the metal (against the real difference in Mehl et al., arXiv:2010.07168). So a metal's formation energy can be about 0.1 eV too high for each Sn atom, as our fit to measured intermetallics also finds, with a wide scatter. That changes its energy above the hull only where elemental Sn is a competing phase.", "A non-collinear magnetic order, of which none was calculated, may be lower.", "r²SCAN can give a metal moments that are too large, or that the real one lacks, and can choose the wrong order.", "r²SCAN's large moments on Mn made several metals' volumes over 5% too large in our tests."], "caution": "The crystal's structure or ground state is in some doubt; see the notes after the results.", "values": {"mean_surface_energy_J_per_m2": 0.74, "work_function_eV": [4.28, 4.28], "mean_tensile_surface_stress_averaged_over_directions_N_per_m": 1.0, "outer_atoms_move_out_from_slab_middle_A": [{"Mn": 0.07, "Sn": {"least": 0.05, "greatest": 0.2}}, {"Sn": -0.07}], "moment_within_spheres_of_topmost_atoms_μB": [{"Mn": 4.15}, {"Mn": 4.05}], "their_moment_within_spheres_in_the_crystal_μB": [{"Mn": {"least": 3.32, "greatest": 3.65}}, {"Mn": 3.65}]}, "structure": {"cell": {"a": 8.767, "c": 6.633}, "sites": [["Mn", "2a", 0, 0, 0], ["Mn", "8d", 0.2267, 0, 0.2991], ["Sn", "2a", 0, 0, 0.5994], ["Sn", "4b", 0, 0.5, 0.043], ["Sn", "8c", 0.2157, 0.2157, 0.9664]], "relaxed_in": "r²SCAN", "starting_structure": "a calculated one from the Alexandria database", "slab": {"atoms": 36, "thickness_A": 13.2, "surface_cell": {"a": 6.63, "b": 8.77, "gamma": 90.0}}}, "ground_state": {"method": "r²SCAN", "program": "dft", "energy_above_hull_meV_per_atom": 79, "magnetic_order": "ferrimagnetic", "kind_of_order_is_decided_in_this_method": false}, "notes_on_the_results": {"notes": ["Another cut of this face gives 0.8 J/m², as the mean of its two sides.", "The remaining notes are on the crystal's structure and ground state.", "The magnetic order is undecided, since the lowest states are too close to rank with confidence."]}, "run_times": {"this_property": ["The learned potential PET-OMat, first guess at the structure, which DFT may not use (12 atoms): 12 s on 4 vCPUs (AMD EPYC).", "The learned potential PET-OMat, screening and relaxations of candidate slabs, 4 runs (at most 96 atoms): from 55 s (1 face) to 3.4 min (12 faces) on 16 vCPUs, summing to 6.5 min.", "r²SCAN relaxation in a fixed cell, 5 runs (spin-polarised, cell with vacuum): from 64 s (24 atoms, 36 k-points, 5 steps) to 15 min (72 atoms, 15 k-points, 10 steps) on 16 vCPUs, summing to 34 min.", "r²SCAN single point, 7 runs (spin-polarised): from 62 s (24 atoms, 64 k-points, cell with vacuum) to 8.3 min (48 atoms, 35 k-points, cell with vacuum) on 16 vCPUs, summing to 29 min.", "r²SCAN single point (12 atoms, 832 k-points, spin-polarised): 5.1 min on 4 vCPUs (Intel Xeon 6975P-C).", "r²SCAN single point, 3 runs (spin-polarised): from 2.6 min (12 atoms, 945 k-points) to 3.5 min (24 atoms, 495 k-points) on 16 vCPUs (AMD EPYC), summing to 9.5 min.", "r²SCAN single point (36 atoms, 63 k-points, spin-polarised, cell with vacuum): 8 s on one H100 GPU.", "r²SCAN relaxation in a fixed cell (36 atoms, 30 k-points, spin-polarised, cell with vacuum, 7 steps): 10 s on one H100 GPU.", "Together these used 21 vCPU-hours and 19 s of an H100.", "These runs were for 6 cuts of its faces together."]}}